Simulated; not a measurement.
{"formula": "Y5In3S", "space_group": "P6_3/mcm", "property": "magnetic moments under pressure", "method": {"name": "r²SCAN, from cells of slightly less and more volume with the shape and atoms relaxed, at 0 K", "program": "dft", "known_error": "In our tests of r²SCAN on three strongly magnetic metals, the net moment's fall with pressure was within 12% of the measured one in two of them, but three times too small in YFe₂, and in 29 crystals whose d ln m/d ln V was 1 or more, another meta-GGA found no magnetic order in half, and typically differed by a factor of two in the rest."}, "caution": "Some of these results are doubtful; see the notes after them.", "structure": {"cell": {"a": 9.137, "c": 6.677}, "sites": [["Y", "4d", "1/3", "2/3", 0], ["Y", "6g", 0.2421, 0, 0.25], ["In", "6g", 0.5955, 0, 0.25], ["S", "2b", 0, 0, 0]], "relaxed_in": "r²SCAN", "starting_structure": "a guess, made by putting other elements into another crystal's structure, and relaxing or resizing it with learned potentials"}, "values": {"log_moment_slope_with_log_volume": 2.35, "hydrostatic_bulk_modulus_GPa": 62.5}, "ground_state": {"method": "r²SCAN", "program": "dft", "energy_above_hull_meV_per_atom": 0, "magnetic_order": "ferromagnetic", "kind_of_order_is_decided_in_this_method": false}, "notes_on_the_results": {"notes": ["With 2% less and more volume (steps of 0.02 in ln V), and the shape and atoms relaxed, in the same magnetic order, the pressure changes by +1.30 and −1.20 GPa, which is a bulk modulus of 62.5 GPa. Each 1% of volume changes a by 0.26% and c by 0.48%.", "The integral of the spin density's size, which is 0.11 μB per atom, changes by −4.73% when squeezed and by +4.67% when stretched, so d ln m/d ln V is 2.35. The net moment changes by −0.036 and +0.035 μB per formula unit.", "Its elastic constants didn't settle whether the structure is mechanically stable, and these results are for it with its symmetry kept.", "The remaining notes are on the crystal's structure and ground state.", "The magnetic order is undecided, since the lowest states are too close to rank with confidence. DFT often gives a metal weak moments that the real one lacks, so this one's may not be real."]}, "run_times": {"this_property": ["r²SCAN relaxation in a fixed cell, 5 runs (18 atoms, 288 k-points, spin-polarised): from 47 s (1 step) to 68 s (3 steps) on 16 vCPUs (AMD EPYC), summing to 4.9 min."]}}